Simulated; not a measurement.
{"formula": "ThFe4P2", "space_group": "Pnnm", "property": "magnetic ground state among collinear orders", "method": {"name": "r²SCAN", "program": "dft", "known_error": "On metals of V to Ni other than oxides and halides in our tests, it told rightly whether a magnet has a net moment or is an antiferromagnet in 82 of 96, made strong magnets' net moments 14% too large on average, and gave moments to 13 of 22 that have no magnetic order. Its competing phases and elements may have used any of our builds. Put on one zero, their energies agreed within 0.13 meV per atom in nine of ten, but about one magnetic run in fifty ended in another state."}, "notes": ["The moments are spins alone, and a site's is that within a sphere whose radius is about 0.4 of its atom's shortest bond.", "A label such as Th2 counts that element's sites, in the structure's order.", "The values with spin–orbit coupling rest on a further run, with no atom moved and the spins started along c. All the others leave it out.", "r²SCAN puts the magnetic metals Cr, Fe and Co too low in energy beside many of their compounds, so one that has been made can seem unstable, most of all where that element is among its competing phases.", "Plain r²SCAN's moments in the antiferromagnetic metals that we tested were about right where the measured ones are large, but 1 to 2 μB too high where those are about 2 μB or less. Plain r²SCAN also gives moments, small or large, to many metals that have no magnetic order."], "caution": "Some of these results are doubtful; see the notes after them.", "structure": {"cell": {"a": 10.311, "b": 14.962, "c": 3.942}, "sites": [["Th", "2a", 0, 0, 0], ["Th", "4g", 0.1316, 0.2578, 0], ["Fe", "4g", 0.0577, 0.5711, 0], ["Fe", "4g", 0.1641, 0.7156, 0], ["Fe", "4g", 0.2459, 0.4563, 0], ["Fe", "4g", 0.2821, 0.0749, 0], ["Fe", "4g", 0.4109, 0.9398, 0], ["Fe", "4g", 0.4194, 0.3388, 0], ["P", "4g", 0.207, 0.864, 0], ["P", "4g", 0.3468, 0.6084, 0], ["P", "4g", 0.4377, 0.1818, 0]], "relaxed_in": "r²SCAN", "starting_structure": "a calculated one from the Materials Project"}, "values": {"magnetic_order": "antiferromagnetic", "kind_of_order_is_decided_in_this_method": true, "net_moment_μB_per_formula_unit": 0.0, "site_moments_μB": {"Th2": [0.13, -0.13, 0.04, -0.04], "Fe1": [2.82, -2.82], "Fe2": [1.99, -1.99, 1.63, -1.63], "Fe3": [2.75, -2.75, 2.72, -2.72], "Fe4": [2.51, -2.51, 2.34, -2.34], "Fe5": [2.7, -2.7, 2.66, -2.66], "Fe6": [2.59, -2.59, 2.29, -2.29]}, "with_spin_orbit": {"sizes_of_spin_moments_μB": {"Fe": {"from": 1.62, "to": 2.82}}}, "without_it_on_the_same_k_points": {"sizes_of_spin_moments_μB": {"Fe": {"from": 1.63, "to": 2.82}}}, "list_of_orders": [{"order": "the ground state's order (spins opposed in none of the Fe4–Fe5 pairs at 2.42 Å, none of the Fe1–Fe2 pairs at 2.43 Å, none of the Fe1–Fe1 pairs at 2.44 Å, none of the Fe3–Fe6 pairs at 2.51 Å and half of the Fe2–Fe6 pairs at 2.83 Å)", "energy_meV_per_magnetic_atom": -16.4}, {"order": "parallel spins", "energy_meV_per_magnetic_atom": 0}, {"order": "spins opposed in none of the Fe4–Fe5 pairs at 2.42 Å, none of the Fe1–Fe2 pairs at 2.43 Å, none of the Fe1–Fe1 pairs at 2.44 Å, none of the Fe3–Fe6 pairs at 2.51 Å and all of the Fe2–Fe6 pairs at 2.83 Å", "energy_meV_per_magnetic_atom": 7.1}, {"order": "spins opposed in all of the Fe4–Fe5 pairs at 2.42 Å, all of the Fe1–Fe2 pairs at 2.43 Å, none of the Fe1–Fe1 pairs at 2.44 Å, none of the Fe3–Fe6 pairs at 2.51 Å and all of the Fe2–Fe6 pairs at 2.83 Å", "energy_meV_per_magnetic_atom": 144}]}, "ground_state": {"method": "r²SCAN", "program": "dft", "energy_above_hull_meV_per_atom": 59}, "notes_on_the_results": {"notes": ["By their coarse meshes of k-points, the list's energies can be several meV off.", "Spins are parallel out to 2.80 Å, and opposed in half of the Fe2–Fe6 pairs at 2.83 Å and in none of the Fe2–Fe4 pairs at 2.94 Å.", "This is the lowest state found from 91 collinear starts. The list's distances and energies, per Fe, are from rougher runs with fewer k-points, on one structure close to the final one. With the two compared states relaxed and with the full k-points, this state lies 9.2 meV per Fe below parallel spins. The list leaves out further states, from +24 up.", "By our own fit to the orders' energies, the couplings compete. So a non-collinear order, which this search leaves out, may be lower.", "In its magnetic order, a distortion shifts atoms by up to 0.06 Å, which is averaged out in the structure that is given."]}}